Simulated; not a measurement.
{"formula": "HfW2", "space_group": "Fd-3m", "property": "surface energy and work function", "of": {"face": "(1 1 1)", "termination": "half a plane of W, with Hf at 0.55 Å beneath it as cut"}, "method": {"name": "r²SCAN on a slab", "program": "dft", "known_error": "In our r²SCAN tests, work functions were 0.2 eV too low on average and up to 0.7 (37 faces of 16 crystals), and five elements' mean surface energies within 21% of measurement; compounds' are untested."}, "notes": ["The surface stress is rough: in our test on one face of a metal, it went from 0.8 to 1.9 N/m with the mesh and the thickness.", "The cut leaves half of one plane on each side, and a face that ends in a whole plane can have very different values.", "The cut breaks 36.1 Hf–W (3.15 Å), 12.0 Hf–Hf (3.29 Å) and 12.0 W–W (2.68 Å) bonds per nm², for the two new faces together.", "The slab is bare and stoichiometric. A learned potential (PET-OMat) chose its cut and starting positions, from which r²SCAN relaxed it. A reconstruction may have been missed, and no other thickness was tried.", "The values leave out spin–orbit coupling."], "caution": "The crystal's structure or ground state is in some doubt; see the notes after the results.", "values": {"surface_energy_J_per_m2": 3.46, "work_function_eV": 3.08, "tensile_surface_stress_averaged_over_directions_N_per_m": 1.7, "outer_atoms_move_out_from_slab_middle_A": {"W": -0.23}}, "structure": {"origin_choice": 2, "cell": {"a": 7.587}, "sites": [["Hf", "8a", 0.125, 0.125, 0.125], ["W", "16d", 0.5, 0.5, 0.5]], "relaxed_in": "r²SCAN", "starting_structure": "a measured one from the Crystallography Open Database", "slab": {"atoms": 48, "thickness_A": 17.5, "surface_cell": {"a": 5.36, "b": 9.29, "gamma": 90.0}}}, "ground_state": {"method": "r²SCAN", "program": "dft", "energy_above_hull_meV_per_atom": 0, "magnetic_order": "none"}, "notes_on_the_results": {"notes": ["Another cut of this face gives 3.45 J/m², as the mean of its two sides.", "The remaining notes are on the crystal's structure and ground state.", "Only estimates put some other structures of this formula higher, so one may still be lower. They rest partly on a stored DFT result in the DFT code's r²SCAN, and partly on a structure that a learned potential relaxed, and DFT didn't."]}, "run_times": {"this_property": ["The learned potential PET-OMat, first guess at the structure, which DFT may not use (6 atoms): 8 s on 4 vCPUs (Intel Xeon).", "The learned potential PET-OMat, screening and relaxations of candidate slabs, 4 runs (at most 112 atoms): from 34 s (1 face) to 2.8 min (7 faces) on 16 vCPUs, summing to 4.6 min.", "r²SCAN relaxation in a fixed cell, 6 runs (cell with vacuum): from 42 s (24 atoms, 49 k-points, 6 steps) to 3.9 min (60 atoms, 20 k-points, 5 steps) on 16 vCPUs (AMD EPYC), summing to 9.8 min.", "r²SCAN single point, 8 runs: from 45 s (24 atoms, 121 k-points, cell with vacuum) to 4.5 min (60 atoms, 48 k-points, cell with vacuum) on 16 vCPUs (AMD EPYC), summing to 13 min.", "r²SCAN single point, 4 runs: from 43 s (6 atoms, 1,815 k-points) to 2.2 min (6 atoms, 2,178 k-points) on 4 vCPUs, summing to 7.2 min.", "Together these used 7.7 vCPU-hours.", "These runs were for 6 cuts of its faces together."]}}